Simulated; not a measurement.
{"formula": "Zr6Cr7", "space_group": "C2/m", "property": "relaxed structure and formation energy", "method": {"name": "r²SCAN", "program": "dft", "known_error": "On magnetic metals in our tests, it missed measured formation enthalpies by 0.08 eV per atom and volumes by 2% on average. Its competing phases and elements may have used any of our builds. Put on one zero, their energies agreed within 0.13 meV per atom in nine of ten, but about one magnetic run in fifty ended in another state."}, "notes": ["A learned potential took the relaxation's first steps, and DFT finished it. No distortion of lower symmetry was looked for, except any that an order of spins or orbitals brings, so the crystal may be unstable against one.", "The hull is built from a list of measured and predicted phases of these elements, in the same method. Most of those were relaxed by a learned potential and then loosely by DFT, which in a few left the potential's cell as it was.", "In our tests the cohesive energies of 22 transition metals missed by 0.4 eV per atom on average, and a compound carries its elements' errors in proportion.", "The states at the Fermi level are averaged over about 0.1 eV.", "A label such as Zr1 counts that element's sites, in the structure's order.", "The formation energy is relative to ω-Zr (lower in r²SCAN than its usual form) and antiferromagnetic bcc Cr.", "Our list of phases has no other structure of this formula, so none was compared.", "r²SCAN puts the magnetic metals Cr, Fe and Co too low in energy beside many of their compounds, so one that has been made can seem unstable, most of all where that element is among its competing phases. In our tests, the formation energies of CoSb, Co₂P, Zr₂Co, HfCo₂, FeGe, FeSi and Cr₃Si lay about 0.1 to 0.2 eV per atom above measured ones, but those of Pt's alloys with Cr or Fe (CrPt₃, FePt, FePt₃ and Fe₃Pt) lay about as far below.", "r²SCAN can give a metal moments that are too large, or that the real one lacks, and can choose the wrong order.", "r²SCAN's large moments on Cr made several metals' volumes over 5% too large in our tests."], "caution": "Some of these results are doubtful; see the notes after them.", "structure": {"cell": {"a": 8.732, "b": 5.489, "c": 10.417, "beta": 108.6}, "sites": [["Zr", "4i", 0.1697, 0, 0.4998], ["Zr", "4i", 0.3501, 0, 0.0462], ["Zr", "4i", 0.4552, 0, 0.3571], ["Cr", "2a", 0, 0, 0], ["Cr", "4i", 0.0941, 0, 0.7743], ["Cr", "8j", 0.1539, 0.2508, 0.2151]], "relaxed_in": "r²SCAN", "before_relaxation": {"source": "a calculated one from the Alexandria database", "space_group": "R-3m", "cell": {"a": 5.022, "c": 29.548}, "sites": [["Zr", "6c", 0, 0, 0.1674], ["Zr", "6c", 0, 0, 0.3502], ["Zr", "6c", 0, 0, 0.4518], ["Cr", "3a", 0, 0, 0], ["Cr", "18h", 0.1646, 0.8354, 0.7378]]}}, "values": {"formation_energy_eV_per_atom": 0.126, "energy_above_hull_meV_per_atom": 126, "cohesive_energy_eV_per_atom": 4.38, "band_gap_eV": 0.0, "states_at_fermi_level_per_eV_per_atom": 0.89, "unenhanced_sommerfeld_coefficient_mJ_per_K2_per_mol_of_atoms": 2.09, "density_g_per_cm3": 6.4, "volume_Å3_per_atom": 18.2, "magnetic_order": "antiferromagnetic", "kind_of_order_is_decided_in_this_method": true, "net_moment_μB_per_formula_unit": 0.0, "dimensions_of_bonding": 3, "is_polar": false, "nearest_neighbours_Å": {"Cr–Cr": 2.56, "Zr–Zr": 2.83, "Zr–Cr": 2.92}, "neighbours": {"Zr1": "9 Zr at 2.96 to 3.46 Å and 6 Cr at 3.04 to 3.23 Å", "Zr2": "12 Cr at 2.94 to 3.27 Å and 4 Zr (1 at 3.06, 1 at 3.07 and 2 at 3.23 Å)", "Zr3": "8 Zr at 2.83 to 3.46 Å and 6 Cr (2 at 2.92, 2 at 2.95 and 2 at 3.04 Å)", "Cr1": "6 Cr (4 at 2.61 and 2 at 2.73 Å) and 6 Zr (2 at 2.94 and 4 at 3.14 Å) [icosahedron]", "Cr2": "5 Cr (2 at 2.56, 2 at 2.60 and 1 at 2.73 Å) and 7 Zr at 3.00 to 3.27 Å [icosahedron]", "Cr3": "5 Cr at 2.56 to 2.75 Å and 7 Zr at 2.92 to 3.23 Å [icosahedron]"}, "lowest_mixture_of_other_formulas": [{"formula": "Cr", "share_of_atoms": 0.538}, {"formula": "Zr", "share_of_atoms": 0.462}], "energy_above_that_mixture_meV_per_atom": 126}, "notes_on_the_results": {"notes": ["The crystal's relaxation began in space group R-3m with 13 atoms in the primitive cell, and didn't keep that symmetry.", "A non-collinear magnetic order, of which none was calculated, is likely to be lower."]}, "run_times": {"relaxation_and_ground_state": ["The learned potential PET-OMat, first guess at the structure, which DFT may not use (13 atoms): 8 s on 4 vCPUs (AMD EPYC).", "r²SCAN single point, 5 runs (13 atoms, spin-polarised): from 71 s (49 k-points) to 7.5 min (200 k-points, light settings) on 4 vCPUs (Intel Xeon), summing to 14 min.", "r²SCAN relaxation, 12 runs (spin-polarised): from 26 s (13 atoms, 196 k-points, 8 steps) to 2.7 min (13 atoms, 242 k-points, 9 steps) on 16 vCPUs, summing to 13 min.", "r²SCAN single point, 9 runs (13 atoms): from 18 s (196 k-points, light settings) to 83 s (196 k-points, spin-polarised, light settings) on 4 vCPUs (Intel Xeon), summing to 6.1 min.", "r²SCAN single point, 30 runs (spin-polarised): from 8 s (13 atoms, 196 k-points, light settings) to 1.8 min (26 atoms, 100 k-points, light settings) on 16 vCPUs, summing to 21 min.", "r²SCAN single point with band energies (26 atoms, 200 k-points, bands at 174 k-points, spin-polarised): 80 s on 16 vCPUs (AMD EPYC).", "Together these used 11 vCPU-hours."]}}